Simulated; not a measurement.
{"formula": "Sr2ZnIn8", "space_group": "P4/mmm", "property": "optical response and colour of a metal", "method": {"name": "r²SCAN", "program": "dft", "known_error": "In our tests on 21 metals, its reflectance near 633 nm missed the measured one by 4 percentage points in the median, but by 19 to 28 in copper, TiN and AuAl₂, and in an earlier test by 38 in VN."}, "notes": ["The spectrum is that of independent particles, without local fields or spin–orbit coupling. The free electrons' damping isn't calculated, but taken as 0.1 eV. The transitions between bands are smeared by 0.1 eV, and their lifetimes, which would smooth peaks and dips, are left out.", "A reflectance is a flat surface's at normal incidence, and the colour is that of its mirror reflection in daylight. They and ε are means over polarisations. The film is free-standing and has that mean ε, and the sunlight is AM1.5G. The sphere is far smaller than the wavelength, and a value for a range is a mean over photon energy.", "The lowest plasmon is taken as the first energy at which ε₁ rises through zero with an ε₂ under 2, or under 5 if that zero is sharp. The strongest peak of energy loss can lie far higher. Over 8 eV ε₁ often grazes zero, so the plasmon can be many eV wide, and another zero could have counted. Its energy hasn't been tested against measurement."], "values": {"unscreened_plasma_energy_of_free_electrons_eV": 5.42, "least_unscreened_plasma_energy_over_polarisations_eV": 4.78, "polarisation_of_plasmon_and_onset": "across c", "lowest_plasmon_eV": 11.14, "interband_onset_eV": null, "reflectance_percent": {"450 nm": 76, "550 nm": 77, "633 nm": 80, "650 nm": 80}, "permittivity_at_633_nm": {"ε1": -22, "ε2": 16}, "interband_ε2": {"0.5 eV": 159, "0.75 eV": 86, "1 eV": 51, "1.25 eV": 47, "1.5 eV": 31, "2 eV": 15, "3 eV": 6.4, "5 eV": 3.4}, "plasmonic_quality_−ε1/ε2_at_633_nm": 1.4, "colour_CIELAB": {"L*": 91, "a*": 1, "b*": 1, "C*": 2}, "sunlight_absorbed_by_an_opaque_piece_percent": 20, "daylight_through_a_10_nm_film_percent": 23, "width_of_hyperbolic_range_eV": 0.0, "absorption_of_a_small_sphere_in_water_um2_per_um3": {"400 to 700 nm": 12, "700 to 1350 nm": 2.2}, "mean_interband_ε2_from_800_to_2500_nm": 68}, "structure": {"cell": {"a": 4.901, "c": 12.328}, "sites": [["Sr", "2g", 0, 0, 0.3091], ["Zn", "1a", 0, 0, 0], ["In", "2e", 0, 0.5, 0.5], ["In", "2h", 0.5, 0.5, 0.2941], ["In", "4i", 0, 0.5, 0.1233]], "relaxed_in": "r²SCAN", "starting_structure": "a guess, made by putting other elements into a known structure and scaling its cell"}, "ground_state": {"method": "r²SCAN", "program": "dft", "energy_above_hull_meV_per_atom": 92, "magnetic_order": "none"}, "notes_on_the_results": {"notes": ["The free electrons' plasma energy is 5.42 eV (5.7 across c and 4.8 along c). The plasmon is given for light polarised across c, where the crystal conducts best. With the transitions between bands, the lowest plasmon lies at 11.14 eV, where that polarisation's ε₁ rises through zero and ε₂, with the free electrons' part, is 0.25.", "Up to 8 eV, the mean ε₂ of the transitions between bands has a local peak of 5.7 at 4.3 eV. For light polarised across c, the ε₂ of the transitions between bands is already over 1 at 0.3 eV, the lowest energy that is looked at, so no onset is given. A clear window, in which it stays under 1 just above the plasmon, is looked for only where the plasmon lies under 5 eV.", "Between 0.5 and 5 eV, a small sphere of it in water absorbs with its most prominent peak at 4.04 eV, where its cross-section for each volume is 92 μm² per μm³ and ε is −4.5 + 4.3i for the polarisation that absorbs most. By 5 eV that cross-section has risen further, to 143. The sphere's plasmon needs ε₁ near −3.5 and a small ε₂."]}, "run_times": {"this_property": ["r²SCAN single point with independent-particle optics (11 atoms, 196 k-points, 98-point k-mesh for the optics, 162 bands, k·p interpolation between the k-points): 2.0 min on 4 vCPUs (Intel Xeon)."]}}